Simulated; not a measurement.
{"fragment": "NH2NH", "formula": "H3N2", "face": "Rh(100)", "about": "Part of a network of reactions for the thermal atomic layer deposition of Rh on itself. The slab was cut from the crystal at rev-vdW-DF2's lattice (a = 3.811 Å), and is 7.6 Å thick, with its lowest 60% of atoms held. In rev-vdW-DF2 its surface energy is 14% above that of the lowest face that was tried, (111). In rev-vdW-DF2's tests of this slab with Cl, CO and an adatom, a finer k-mesh than the energies' moved an energy of adsorption by up to 0.01 eV (0.6%), a wider cell (where the site was the same) by 0.007 eV (0.4%), and more held layers by 0.02 eV (1.1%), where the percentages are of those energies' mean size.", "method": "Plane-wave PAW DFT. rev-vdW-DF2 made the structures and vibrations, from starts that learned potentials proposed, and r²SCAN+rVV10, optB88-vdW and RPBE are single points on those structures. optB88-vdW is close kin to rev-vdW-DF2, so their agreement shows little, and RPBE has no dispersion, so it binds large fragments too weakly. A star marks what is adsorbed. Each fragment is alone in its cell on a clean face, where a film that grows is crowded and rough. Energies are electronic, with no zero-point energy unless they say so. The slab is Rh80, with its lowest 48 atoms held, in a cell of 1.16 nm² by 25 Å, with a dipole correction. Its k-mesh is 2×2 shifted for structures and 3×3 for energies, which are extrapolated from a Gaussian smearing of 0.2 eV. Each energy had a search for lower electronic states. rev-vdW-DF2's also tested for a magnet, and the other methods have spin only where it found one. Free molecules and solids were relaxed in rev-vdW-DF2 too, in cells and meshes of their own, and each method has one cutoff for them and the slab. Atoms count as bonded within 1.22 times the sum of their covalent radii plus 0.1 Å, and hollows of different stacking aren't told apart. Wavenumbers are with the slab held still, so by the reduced mass the stretch of a bond to one of its atoms is too low, by up to about half where that atom is much the lighter.", "search": "The learned potential PET-MAD relaxed 40 starts, which were made by docking it at random sites. It then tried 16 changes to the lowest. Another learned potential relaxed 96 more starts. DFT relaxed 4 of the proposed structures.", "known_errors": ["Against 9 binding energies of H, O and small molecules on Ru, Rh and Ir, derived from measurements, the mean absolute error was 0.33 eV (29% of the mean size) in rev-vdW-DF2, 0.49 (43%) in r²SCAN+rVV10, 0.33 (29%) in optB88-vdW and 0.29 (25%) in RPBE. In rev-vdW-DF2, all of them were too strong. RPBE's error is mostly that of NH₃ and two alkanes, which it binds too weakly or not at all. In rev-vdW-DF2, 7 differences between them of over 0.2 eV (0.61 on average) were 25% off, and 100% had the right sign. So rev-vdW-DF2 missed our pass mark (0.2 eV and 25%, with differences under 50% off and 85% right in sign). Trends between faces are barely tested. No measured case had a halogen, a precursor or a large ligand, or was on Mo or a compound.", "A random 75 early fragments were searched again, about three times as hard and from another seed. In rev-vdW-DF2 that found a state over 0.1 eV lower (3% of a mean formation energy) in 6 of them, by at most 0.8 eV. The larger ones among them had had about 50 to 65 starts on PET-MAD, where later ones have 112."], "formation_energy_eV": {"reaction": "2 NH3(g) → NH2NH* + 1.5 H2(g)", "rev-vdW-DF2": 0.35, "r²SCAN+rVV10": 0.3, "optB88-vdW": 0.35, "RPBE": 1.4, "range": "1.10 eV, 183% of their mean size (0.05 eV without RPBE)", "signs": "agree"}, "in_rev-vdW-DF2": {"bonded": "N to 2 Rh; N to 1 Rh", "bonds_to_the_slab_Å": {"N1–Rh(s)": [2.03, 2.1], "N3–Rh(s)": [2.19]}, "own_bonds_Å": {"N1–H2": 1.03, "N1–N3": 1.46, "N3–H4": 1.03, "N3–H5": 1.03}, "bader_charge_e": -0.17, "bader_charges_e": {"N1": -0.64, "H2": 0.37, "N3": -0.67, "H4": 0.38, "H5": 0.38}, "work_function_eV": {"clean": 5.37, "with_it": 4.48}, "d_band_centre_of_the_bonded_atoms_when_clean_eV": -1.69, "largest_move_of_a_slab_atom_Å": 0.12, "wavenumbers_cm-1": "174 215 343 370 483 540 681 842 1050 1178 1293 1529 3223 3325 3336", "poses_and_their_eV_above_it_on_the_structures_mesh": [["N to 2 Rh; N to 1 Rh", 0.0], ["N to 2 Rh", 0.3], ["N to 1 Rh (×2)", 0.43]], "structure_Å": "N1 0.00 0.00 1.55; H2 -0.01 -0.59 2.39; N3 0.36 1.37 1.91; H4 -0.46 1.87 2.28; H5 1.11 1.35 2.61; Rh(s) -1.48 -0.39 0.12; Rh(s) 1.28 -0.50 0.05; Rh(s) 1.20 2.26 0.10"}, "run_times": ["a search for a fragment's poses with the learned potential PET-MAD (85 atoms): 171 s on 16 vCPUs (Intel Xeon).", "relaxations with a learned potential, and not DFT (85 atoms): 7 s on one shared H100.", "rev-vdW-DF2 relaxation of a slab, 5 runs (80 to 85 atoms): 67 to 534 s each on 16 vCPUs (Intel Xeon).", "rev-vdW-DF2 single point on a slab, with a search for lower electronic states, 3 runs (80 to 85 atoms): 36 to 509 s each on 16 vCPUs (AMD EPYC).", "r²SCAN+rVV10 single point on a slab, with a search for lower electronic states, 2 runs (80 to 85 atoms): 157 to 241 s each on 16 vCPUs (AMD EPYC).", "optB88-vdW single point on a slab, with a search for lower electronic states, 2 runs (80 to 85 atoms): 120 to 129 s each on 16 vCPUs (Intel Xeon).", "RPBE single point on a slab, with a search for lower electronic states, 2 runs (80 to 85 atoms): 51 to 153 s each on 16 vCPUs (AMD EPYC, Intel Xeon).", "rev-vdW-DF2 force constants of an adsorbate by finite differences in the DFT code (85 atoms): 636 s on 16 vCPUs (AMD EPYC)."]}